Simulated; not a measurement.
{"formula": "Cs2CuHgCl6", "space_group": "I4/mmm", "property": "orbital make-up of the electronic states", "method": {"name": "r²SCAN+U+rVV10 (U = 3 eV on Cu), with Löwdin's projections of the states", "program": "our DFT code", "known_error": "In our tests on eleven compounds of Cr to Ni, VASP's U, which acts on other orbitals than our DFT code's, gave the d states 1 to 9 points more of the valence edge, in one made the lowest empty state another band's, and moved the d states' centre up by up to 0.4 eV and the anion's p down by up to 0.6 in the five where those were compared, while another choice of orbitals often changes a share by 10 to 60% of itself."}, "notes": ["Our DFT code projects the states on free atoms' orbitals, made orthogonal by Löwdin's method, and our own script averages over energy, so counts and shares are approximate.", "A shell's centre is the mean energy of the middle 80% of its filled states, over all its element's atoms, and its marks are the means around their 10% and 90% points. Its count includes its share of the bonds, so a formally empty shell has one too.", "Energies are from the valence-band top, and states are counted down to −12 eV, or −17 for Cs 5p, Hg 5d and Cl 3p. A shell may have gaps between its marks, so its centre is a mean and needn't be a level. Weight in a distant band can pull a mark far out, and the centre too.", "The U lowers the filled states of the shell that it acts on and raises the empty ones, so these figures depend on its size.", "The shares of the highest filled and the lowest empty state are means over any states that are degenerate with them. Those within 0.3 eV can differ, since a flatter band nearby can outweigh that state.", "The rest of the states lies in shells that aren't named, such as most elements' outer s, or in no orbital, as between the atoms. Most metals' empty p shells aren't projected on, so their neighbours' counts and shares take in part of that weight.", "The empty d shell of Cs isn't projected on, so the other atoms' shares take in part of that weight.", "These states are calculated without spin–orbit coupling, which would split Cs 5p and Hg 5d.", "The remaining notes are on the crystal's structure and ground state.", "In our tests on five chlorides and bromides, the gap in r²SCAN with a U was up to 1.5 eV too narrow.", "r²SCAN+U+rVV10 can choose the wrong magnetic order, or give one to a crystal that really has none."], "caution": "The crystal's structure or ground state is in some doubt; see the notes after the results.", "values": {"filled_shells": {"Cs 5p": {"electrons_per_atom": 6.0, "centre_eV": -6.46, "lower_mark_eV": -6.6, "upper_mark_eV": -6.1}, "Cu 3d": {"electrons_per_atom": 9.4, "centre_eV": -3.41, "lower_mark_eV": -4.7, "upper_mark_eV": -1.6}, "Hg 5d": {"electrons_per_atom": 9.9, "centre_eV": -5.94, "lower_mark_eV": -6.8, "upper_mark_eV": -4.1}, "Cl 3p": {"electrons_per_atom": 5.6, "centre_eV": -1.9, "lower_mark_eV": -4.4, "upper_mark_eV": -0.8}}, "shares_within_0.3_eV_of_the_valence_band_top_percent": {"Cl 3p": 79, "Cu 3d": 13, "Hg 5d": 5, "the rest": 2}, "shares_within_0.3_eV_of_the_conduction_band_bottom_percent": {"Cu 3d": 47, "Cl 3p": 45, "Hg 5d": 2, "the rest": 5}, "shares_of_the_highest_filled_state_percent": {"Cl 3p": 78, "Cu 3d": 12, "Hg 5d": 8, "the rest": 2}, "shares_of_the_lowest_empty_state_percent": {"Cl 3p": 45, "Cu 3d": 45, "Hg 5d": 3, "the rest": 7}}, "structure": {"cell": {"a": 7.309, "c": 10.46}, "sites": [["Cs", "4d", 0, 0.5, 0.25], ["Cu", "2a", 0, 0, 0], ["Hg", "2b", 0, 0, 0.5], ["Cl", "4e", 0, 0, 0.2735], ["Cl", "8h", 0.2214, 0.2214, 0]], "relaxed_in": "r²SCAN+U+rVV10 (U = 3 eV on Cu)", "starting_structure": "a calculated one, made by putting other elements into a structure from the Materials Project or the Crystallography Open Database and relaxing it with the learned potential PET-OMat"}, "ground_state": {"method": "r²SCAN+U+rVV10", "program": "our DFT code", "energy_above_hull_meV_per_atom": 0, "magnetic_order": "antiferromagnetic"}, "notes_on_the_results": {"notes": ["The highest energy at which Cs 5p holds most of the states is −6.34 eV, and the next band begins 0.25 eV above that.", "The remaining notes are on the crystal's structure and ground state.", "The electrons with a U may settle in several states, and this is the lowest that a search found in this cell."]}, "run_times": {"this_property": ["Our DFT code, r²SCAN+U+rVV10 single point with density of states (20 atoms, 5×5×5 k-mesh, 10×10×10 k-mesh for the density of states, spin-polarised): 2.6 min on 16 vCPUs (AMD EPYC)."]}}